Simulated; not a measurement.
{"material": "RuO₂ on GaAs(001)", "family": "semiconductors under one contact", "design": {"semiconductor": "GaAs", "face": "(001)", "contact": "RuO2"}, "name": "RuO₂ on GaAs(001)", "semiconductor": "GaAs", "semiconductor_face": "(001)", "contact": "RuO2", "contact_structure": "rutile type", "contact_space_group": "P4_2/mnm", "spin": "none, so any magnetic order is left out", "terminating_element": null, "segregated_element": null, "method": "Periodic cells of alternating semiconductor and contact, each with two interfaces and its own orientation of the contact, which takes the strain. The learned potential PET-MAD chose each cell's endings and arrangement. Our DFT code then relaxed all but the semiconductor's middle in r²SCAN (PAW, 480 eV). A barrier joins r²SCAN's Fermi level to the bulk's HSE06 band edges through the electrostatic potential in that middle, with spin–orbit coupling in the valence edge. It and the interface energy are means of the cell's two interfaces. The interface energy is against the bulk semiconductor and the strained contact, whose strain energy is the learned potential's, at the chemical potentials given, and against the pure element for any added atoms. A relaxation has settled once its forces are under 0.12 eV/Å and the next step promises under 0.03 eV, or once they are under 0.35 eV/Å and two steps have gained under 0.03 eV.", "check_against_measurements": {"summary": "The calculated electron barriers were compared with 84 published values, for cleanly laid metals and a few silicides on 16 semiconductors, and their difference between two semiconductors under one contact was 0.42 eV off (root mean square), or 0.38 eV without two partly finished cases. Diamond, SiC, GaN and ZnO were then set aside, as their barriers had been 0.6 to 1.2 eV off in separate checks of changing the contact, and on the other eleven it was 0.30 eV off, against 0.58 eV for predicting none, with barriers that were 0.16 eV too low on average, and nearly 0.4 eV on ZnS, ZnTe and CdTe. The difference between two contacts on one III–V crystal was worse than predicting none, and so was that between two nitrides or other such compounds on Si or Ge. On Ge, counting a later comparison, six of the seven contacts that were calculated under 0.35 eV measure 0.49 to 0.60. The ordered alloys, InAs, GaSb, AlSb, AlP, BP, BAs, BeTe, CdSe, the polar faces of CdS, compound contacts on any of these but Si and Ge, hole barriers, interface energies and the effect of changing the face are unchecked.", "properties": {"electron barrier": {"bar": "missed, with an error in a change of 0.42 eV, against a bar of 0.40 and 1.50 for predicting no change, once two partly finished cases are counted", "least_change_taken_as_resolved": "0.45 eV"}}, "failed": {"a barrier's change between two contacts on one III–V crystal": "an error in a change of 0.22 eV, against a bar of 0.40 and 0.17 for predicting no change", "a barrier's change between two nitrides or other such compounds on Si or Ge": "an error in a change of 0.36 eV, against a bar of 0.40 and 0.26 for predicting no change"}}, "notes": ["arsenic's chemical potential is against its layers as r²SCAN relaxed them, which lie much further apart than in grey arsenic", "every interface is clean and at 0 K; the search lets the outer 3 to 4 Å of each crystal mix, which for a reactive metal can take up most or all of the contact, as that may be only 11 Å thick", "the search is short and can miss the lowest arrangement, and the barriers have no image lowering or band bending", "the k-mesh is shifted to leave out the zone's centre, so states at a band's very edge aren't sampled; a negative barrier means that the Fermi level lies in the band, and its size is rough", "VASP supplied the band edges' small steps from the k-mesh to the true extrema, and the spin–orbit shift"], "caution": "Some of these results are doubtful; see the notes after them.", "electron_barrier_eV": 1.29, "hole_barrier_eV": -0.06, "hse06_band_gap_eV": 1.23, "interface_energy_J_per_m2": -1.68, "values_are": "means over the cells", "cells_without_a_result": 0, "barrier_standard_error_eV": 0.16, "barrier_standard_error_is": "from the difference between a cell's two interfaces", "chemical_potentials_against_the_elements_eV": {"Ga": -0.45, "As": -0.45, "Ru": -1.77, "O": -0.89}, "cells": [{"contact_face": "(100)", "contact_strains_percent": [0.1, -3.8], "area_angstrom2": 80.4, "formula": "As40Ga47O86Ru36", "electron_barrier_eV": 1.29, "hole_barrier_eV": -0.06, "interface_energy_J_per_m2": -1.68, "rough_electron_barriers_at_the_semiconductors_upper_and_lower_faces_from_the_field_in_its_middle_eV": [1.13, 1.44], "k_mesh": [4, 4, 1], "largest_force_eV_per_angstrom": 0.238, "relaxation_settled": true, "thickest_mixed_layer_angstrom": 3.0, "contact_atoms": 122, "contact_atoms_over_3.6_angstrom_from_the_semiconductors": 71, "structure_from_the_learned_potential": {"lattice_angstrom": [[4.01, 8.019, 0.0], [-8.019, 4.01, 0.0], [0.669, 1.202, 39.914]], "species": ["O", "O", "O", "O", "O", "O", "O", "O", "O", "O", "O", "O", "Ru", "Ru", "Ru", "Ru", "Ru", "Ru", "O", "O", "O", "O", "O", "Ga", "O", "O", "O", "O", "O", "O", "O", "Ga", "Ga", "Ga", "Ga", "Ga", "O", "As", "As", "As", "As", "As", "Ga", "Ga", "Ga", "Ga", "Ga", "As", "As", "As", "As", "As", "Ga", "Ga", "Ga", "Ga", "Ga", "As", "As", "As", "As", "As", "Ga", "Ga", "Ga", "Ga", "Ga", "As", "As", "As", "As", "As", "Ga", "Ga", "Ga", "Ga", "Ga", "As", "As", "As", "As", "As", "Ga", "Ga", "Ga", "Ga", "Ga", "As", "As", "As", "As", "As", "Ga", "Ga", "Ga", "Ga", "Ga", "As", "As", "As", "As", "As", "Ga", "Ga", "Ga", "Ga", "Ga", "As", "As", "As", "As", "As", "O", "Ga", "Ga", "Ga", "Ga", "Ga", "Ga", "O", "O", "O", "O", "O", "O", "O", "O", "O", "O", "O", "O", "Ru", "Ru", "Ru", "Ru", "Ru", "Ru", "O", "O", "O", "O", "O", "O", "O", "O", "O", "O", "O", "O", "Ru", "Ru", "Ru", "Ru", "Ru", "Ru", "O", "O", "O", "O", "O", "O", "O", "O", "O", "O", "O", "O", "Ru", "Ru", "Ru", "Ru", "Ru", "Ru", "O", "O", "O", "O", "O", "O", "O", "O", "O", "O", "O", "O", "Ru", "Ru", "Ru", "Ru", "Ru", "Ru", "O", "O", "O", "O", "O", "O", "O", "O", "O", "O", "O", "O", "Ru", "Ru", "Ru", "Ru", "Ru", "Ru"], "cartesian_positions_angstrom": [[-4.38, 5.376, -14.186], [0.259, 8.035, -14.166], [3.034, 6.792, -14.128], [-1.631, 4.061, -14.102], [-2.388, 9.326, -14.131], [0.878, 2.653, -14.084], [-3.99, 2.752, -13.638], [0.682, 5.434, -13.525], [-1.462, 1.381, -13.526], [-6.66, 4.011, -13.513], [-2.014, 6.622, -13.498], [-4.785, 8.154, -13.35], [3.561, 7.935, -12.715], [-3.81, 6.415, -12.733], [-1.671, 10.466, -12.737], [0.742, 9.212, -12.718], [-1.0, 5.108, -12.596], [1.298, 3.832, -12.601], [1.747, 7.739, -11.936], [-2.811, 4.955, -11.911], [-5.65, 6.344, -11.812], [-3.421, 10.461, -11.784], [-0.975, 8.879, -11.789], [-4.302, 8.918, -11.619], [-0.34, 3.548, -11.538], [-5.164, 3.59, -11.145], [-3.345, 7.476, -11.068], [2.017, 5.034, -11.017], [-2.706, 2.209, -11.023], [0.017, 0.907, -10.971], [-0.51, 6.291, -10.87], [-6.21, 5.004, -10.654], [-3.455, 3.814, -10.593], [1.28, 6.643, -10.489], [-1.614, 7.716, -10.44], [-1.038, 2.234, -10.262], [-1.011, 3.358, -8.674], [1.972, 8.149, -8.66], [-2.351, 4.677, -8.652], [-5.837, 7.315, -8.526], [-1.931, 8.842, -8.378], [-6.014, 4.86, -8.236], [0.239, 3.773, -7.162], [0.01, 8.036, -7.179], [3.898, 7.962, -7.151], [-3.865, 7.936, -7.157], [-3.998, 4.038, -6.976], [-3.993, 1.986, -5.645], [-3.971, 6.044, -5.576], [-4.012, 9.978, -5.703], [-0.052, 1.912, -5.622], [-0.008, 5.944, -5.798], [2.005, 6.015, -4.253], [-2.005, 2.005, -4.253], [-2.005, 6.015, -4.253], [-2.005, 10.024, -4.253], [-6.015, 6.015, -4.253], [2.005, 8.019, -2.835], [-2.005, 4.01, -2.835], [-2.005, 8.019, -2.835], [-6.015, 4.01, -2.835], [2.005, 4.01, -2.835], [-4.01, 8.019, -1.418], [4.01, 8.019, -1.418], [0.0, 4.01, -1.418], [0.0, 8.019, -1.418], [-4.01, 4.01, -1.418], [-4.01, 10.024, 0.0], [0.0, 2.005, 0.0], [0.0, 6.015, 0.0], [-4.01, 2.005, 0.0], [-4.01, 6.015, 0.0], [-2.005, 6.015, 1.418], [-2.005, 10.024, 1.418], [-6.015, 6.015, 1.418], [2.005, 6.015, 1.418], [-2.005, 2.005, 1.418], [-2.005, 8.019, 2.835], [-6.015, 4.01, 2.835], [2.005, 4.01, 2.835], [2.005, 8.019, 2.835], [-2.005, 4.01, 2.835], [0.0, 4.01, 4.253], [0.0, 8.019, 4.253], [-4.01, 4.01, 4.253], [-4.01, 8.019, 4.253], [0.0, 0.0, 4.253], [-0.002, 6.022, 5.673], [-3.979, 1.996, 5.66], [-4.002, 6.015, 5.696], [-4.052, 10.027, 5.646], [-0.015, 2.003, 5.676], [-2.021, 9.985, 6.982], [-6.036, 6.035, 7.097], [1.987, 6.078, 7.115], [-1.983, 5.984, 7.129], [-1.998, 2.002, 7.145], [-6.002, 3.938, 8.398], [-1.955, 8.046, 8.452], [1.951, 4.076, 8.508], [-1.924, 3.976, 8.59], [2.039, 8.041, 8.626], [-3.996, 8.044, 9.785], [-4.022, 3.928, 9.834], [-7.889, 3.954, 9.954], [-0.003, 8.036, 10.03], [0.081, 4.146, 10.155], [-4.627, 5.986, 11.076], [-0.896, 6.131, 11.212], [-3.871, 9.899, 11.346], [0.819, 1.937, 11.347], [-4.012, 2.087, 11.408], [2.525, 5.692, 12.061], [-1.94, 10.182, 13.07], [-3.896, 6.168, 13.335], [-0.507, 6.366, 13.561], [-2.734, 2.176, 13.586], [0.255, 1.033, 13.639], [2.25, 5.007, 13.736], [-1.562, 0.798, 13.936], [-6.856, 3.511, 14.034], [0.462, 4.891, 14.121], [-2.246, 6.172, 14.129], [-4.953, 7.455, 14.124], [-4.424, 2.264, 14.265], [-2.545, 8.96, 14.508], [-1.916, 3.515, 14.578], [-4.424, 5.005, 14.748], [0.082, 7.678, 14.751], [2.898, 6.271, 14.888], [0.755, 2.249, 14.913], [-3.355, 10.356, 15.693], [-0.249, 3.744, 15.694], [-2.7, 4.981, 15.704], [-0.952, 9.097, 15.72], [1.883, 7.767, 15.691], [-5.473, 6.387, 15.787], [0.869, 9.214, 16.545], [3.658, 7.868, 16.544], [1.533, 3.879, 16.572], [-3.693, 6.477, 16.591], [-0.995, 5.28, 16.62], [-1.694, 10.612, 16.674], [-4.04, 9.171, 17.096], [-0.795, 2.521, 17.097], [-3.359, 3.872, 17.118], [-1.428, 7.877, 17.146], [1.317, 6.627, 17.102], [-6.04, 5.233, 17.172], [-3.141, 7.71, 18.025], [-5.09, 3.765, 18.063], [2.201, 5.097, 17.972], [0.21, 1.064, 17.989], [-0.413, 6.448, 18.03], [-2.512, 2.375, 18.001], [-4.909, 7.61, 18.868], [-6.85, 3.635, 18.907], [0.488, 4.951, 18.915], [-1.538, 0.91, 18.86], [-2.156, 6.275, 18.917], [-4.222, 2.243, 18.942], [-2.558, 8.925, 19.435], [-4.494, 4.966, 19.453], [2.836, 6.281, 19.388], [0.788, 2.263, 19.425], [0.156, 7.627, 19.452], [-1.879, 3.568, 19.409], [-3.46, 10.431, 20.305], [-5.476, 6.424, 20.312], [1.913, 7.753, 20.299], [-0.147, 3.739, 20.308], [-0.818, 9.076, 20.34], [-2.75, 5.076, 20.323], [-3.721, 6.556, 21.18], [-1.731, 10.564, 21.219], [1.592, 3.871, 21.196], [3.651, 7.912, 21.189], [-1.019, 5.236, 21.223], [0.937, 9.201, 21.193], [-4.077, 9.231, 21.715], [-6.043, 5.228, 21.745], [1.326, 6.57, 21.711], [-0.746, 2.534, 21.726], [-1.392, 7.892, 21.764], [-3.381, 3.883, 21.714], [-3.152, 7.758, 22.615], [-5.109, 3.735, 22.627], [2.202, 5.066, 22.608], [0.222, 1.077, 22.613], [-0.406, 6.421, 22.62], [-2.498, 2.381, 22.605], [-4.906, 7.59, 23.488], [-6.857, 3.613, 23.487], [0.474, 4.912, 23.506], [-1.524, 0.919, 23.476], [-2.154, 6.311, 23.473], [-4.243, 2.21, 23.506], [-2.59, 8.929, 24.083], [-4.49, 4.954, 24.033], [2.82, 6.253, 24.023], [0.783, 2.246, 24.067], [0.183, 7.588, 24.056], [-1.879, 3.578, 23.988], [-3.474, 10.476, 24.901], [-5.471, 6.403, 24.921], [1.942, 7.766, 24.919], [-0.164, 3.742, 24.925], [-0.813, 9.026, 24.937], [-2.718, 5.116, 24.875]]}, "structure_relaxed_in_r2scan": {"lattice_angstrom": [[4.01, 8.019, 0.0], [-8.019, 4.01, 0.0], [0.653, 1.12, 39.949]], "species": ["O", "O", "O", "O", "O", "O", "O", "O", "O", "O", "O", "O", "Ru", "Ru", "Ru", "Ru", "Ru", "Ru", "O", "O", "O", "O", "O", "Ga", "O", "O", "O", "O", "O", "O", "O", "Ga", "Ga", "Ga", "Ga", "Ga", "O", "As", "As", "As", "As", "As", "Ga", "Ga", "Ga", "Ga", "Ga", "As", "As", "As", "As", "As", "Ga", "Ga", "Ga", "Ga", "Ga", "As", "As", "As", "As", "As", "Ga", "Ga", "Ga", "Ga", "Ga", "As", "As", "As", "As", "As", "Ga", "Ga", "Ga", "Ga", "Ga", "As", "As", "As", "As", "As", "Ga", "Ga", "Ga", "Ga", "Ga", "As", "As", "As", "As", "As", "Ga", "Ga", "Ga", "Ga", "Ga", "As", "As", "As", "As", "As", "Ga", "Ga", "Ga", "Ga", "Ga", "As", "As", "As", "As", "As", "O", "Ga", "Ga", "Ga", "Ga", "Ga", "Ga", "O", "O", "O", "O", "O", "O", "O", "O", "O", "O", "O", "O", "Ru", "Ru", "Ru", "Ru", "Ru", "Ru", "O", "O", "O", "O", "O", "O", "O", "O", "O", "O", "O", "O", "Ru", "Ru", "Ru", "Ru", "Ru", "Ru", "O", "O", "O", "O", "O", "O", "O", "O", "O", "O", "O", "O", "Ru", "Ru", "Ru", "Ru", "Ru", "Ru", "O", "O", "O", "O", "O", "O", "O", "O", "O", "O", "O", "O", "Ru", "Ru", "Ru", "Ru", "Ru", "Ru", "O", "O", "O", "O", "O", "O", "O", "O", "O", "O", "O", "O", "Ru", "Ru", "Ru", "Ru", "Ru", "Ru"], "cartesian_positions_angstrom": [[-4.388, 5.491, -14.231], [0.25, 8.143, -14.199], [3.022, 6.871, -14.172], [-1.65, 4.134, -14.231], [-2.374, 9.422, -14.159], [0.893, 2.75, -14.157], [-3.986, 2.888, -13.692], [0.674, 5.53, -13.632], [-1.471, 1.471, -13.579], [-6.668, 4.098, -13.542], [-2.038, 6.698, -13.551], [-4.772, 8.225, -13.39], [3.544, 8.027, -12.767], [-3.825, 6.49, -12.777], [-1.635, 10.556, -12.76], [0.707, 9.342, -12.752], [-0.99, 5.157, -12.716], [1.257, 3.923, -12.675], [1.741, 7.871, -11.953], [-2.798, 5.045, -11.978], [-5.663, 6.424, -11.897], [-3.418, 10.569, -11.838], [-0.973, 8.974, -11.791], [-4.305, 9.026, -11.673], [-0.356, 3.634, -11.72], [-5.129, 3.72, -11.205], [-3.331, 7.586, -11.168], [2.002, 5.126, -11.123], [-2.693, 2.309, -11.056], [-0.01, 1.072, -11.076], [-0.507, 6.366, -11.001], [-6.235, 5.106, -10.699], [-3.41, 3.922, -10.614], [1.252, 6.696, -10.564], [-1.625, 7.74, -10.466], [-1.319, 1.802, -9.958], [-1.027, 3.231, -8.67], [1.967, 7.922, -8.552], [-2.257, 4.654, -8.65], [-5.843, 7.357, -8.515], [-1.954, 8.825, -8.387], [-6.007, 4.878, -8.295], [0.236, 3.773, -7.159], [-0.064, 8.043, -7.118], [4.012, 7.968, -7.094], [-3.883, 7.944, -7.138], [-3.98, 4.055, -7.032], [-3.991, 2.012, -5.657], [-3.979, 6.034, -5.591], [-4.006, 9.968, -5.691], [-0.05, 1.922, -5.617], [-0.012, 5.928, -5.788], [2.005, 6.015, -4.253], [-2.005, 2.005, -4.253], [-2.005, 6.015, -4.253], [-2.005, 10.024, -4.253], [-6.015, 6.015, -4.253], [2.005, 8.019, -2.835], [-2.005, 4.01, -2.835], [-2.005, 8.019, -2.835], [-6.015, 4.01, -2.835], [2.005, 4.01, -2.835], [-4.01, 8.019, -1.418], [4.01, 8.019, -1.418], [0.0, 4.01, -1.418], [0.0, 8.019, -1.418], [-4.01, 4.01, -1.418], [-4.01, 10.024, 0.0], [0.0, 2.005, 0.0], [0.0, 6.015, 0.0], [-4.01, 2.005, 0.0], [-4.01, 6.015, 0.0], [-2.005, 6.015, 1.418], [-2.005, 10.024, 1.418], [-6.015, 6.015, 1.418], [2.005, 6.015, 1.418], [-2.005, 2.005, 1.418], [-2.005, 8.019, 2.835], [-6.015, 4.01, 2.835], [2.005, 4.01, 2.835], [2.005, 8.019, 2.835], [-2.005, 4.01, 2.835], [0.0, 4.01, 4.253], [0.0, 8.019, 4.253], [-4.01, 4.01, 4.253], [-4.01, 8.019, 4.253], [0.0, 0.0, 4.253], [0.005, 6.022, 5.669], [-3.976, 1.996, 5.662], [-4.001, 6.014, 5.698], [-4.045, 10.028, 5.645], [-0.013, 2.002, 5.679], [-2.017, 9.98, 6.977], [-6.033, 6.03, 7.096], [1.997, 6.074, 7.102], [-1.974, 5.981, 7.111], [-1.996, 2.003, 7.138], [-6.002, 3.93, 8.395], [-1.954, 8.038, 8.44], [1.955, 4.075, 8.497], [-1.918, 3.984, 8.581], [2.043, 8.037, 8.608], [-3.994, 8.023, 9.776], [-4.019, 3.943, 9.825], [-7.892, 3.939, 9.942], [0.0, 8.017, 9.989], [0.09, 4.151, 10.141], [-4.668, 5.979, 11.094], [-0.888, 6.136, 11.2], [-3.886, 9.879, 11.346], [0.791, 1.934, 11.332], [-4.014, 2.067, 11.367], [2.494, 5.662, 12.036], [-1.953, 10.216, 13.026], [-3.887, 6.209, 13.336], [-0.51, 6.395, 13.543], [-2.764, 2.159, 13.528], [0.25, 1.042, 13.619], [2.216, 5.015, 13.72], [-1.566, 0.827, 13.979], [-6.854, 3.527, 14.023], [0.437, 4.923, 14.139], [-2.234, 6.145, 14.118], [-4.943, 7.491, 14.156], [-4.448, 2.293, 14.237], [-2.572, 8.94, 14.479], [-1.958, 3.481, 14.594], [-4.432, 5.027, 14.764], [0.066, 7.703, 14.764], [2.891, 6.29, 14.875], [0.749, 2.28, 14.902], [-3.341, 10.343, 15.67], [-0.291, 3.757, 15.684], [-2.704, 4.957, 15.698], [-0.987, 9.134, 15.691], [1.865, 7.762, 15.688], [-5.496, 6.4, 15.774], [0.861, 9.22, 16.522], [3.648, 7.867, 16.508], [1.512, 3.896, 16.552], [-3.716, 6.48, 16.564], [-1.021, 5.308, 16.615], [-1.708, 10.647, 16.666], [-4.059, 9.173, 17.068], [-0.798, 2.524, 17.081], [-3.384, 3.863, 17.135], [-1.447, 7.912, 17.119], [1.298, 6.626, 17.086], [-6.066, 5.256, 17.138], [-3.156, 7.714, 17.983], [-5.129, 3.786, 18.052], [2.191, 5.092, 17.952], [0.188, 1.054, 17.964], [-0.45, 6.473, 18.018], [-2.506, 2.375, 17.984], [-4.93, 7.59, 18.844], [-6.896, 3.602, 18.894], [0.462, 4.948, 18.878], [-1.565, 0.877, 18.84], [-2.203, 6.261, 18.903], [-4.234, 2.255, 18.905], [-2.582, 8.914, 19.405], [-4.544, 4.955, 19.429], [2.801, 6.252, 19.38], [0.759, 2.245, 19.392], [0.118, 7.611, 19.426], [-1.887, 3.562, 19.403], [-3.489, 10.414, 20.284], [-5.499, 6.429, 20.297], [1.872, 7.745, 20.289], [-0.143, 3.736, 20.282], [-0.827, 9.082, 20.306], [-2.801, 5.078, 20.309], [-3.744, 6.577, 21.168], [-1.752, 10.576, 21.187], [1.597, 3.905, 21.181], [3.619, 7.9, 21.166], [-1.046, 5.23, 21.178], [0.934, 9.23, 21.172], [-4.087, 9.257, 21.711], [-6.075, 5.23, 21.713], [1.299, 6.575, 21.712], [-0.742, 2.55, 21.705], [-1.402, 7.912, 21.728], [-3.413, 3.894, 21.709], [-3.164, 7.763, 22.591], [-5.158, 3.724, 22.594], [2.194, 5.074, 22.602], [0.19, 1.057, 22.584], [-0.452, 6.421, 22.582], [-2.503, 2.386, 22.587], [-4.93, 7.586, 23.478], [-6.892, 3.576, 23.474], [0.452, 4.891, 23.475], [-1.56, 0.916, 23.468], [-2.205, 6.287, 23.437], [-4.263, 2.21, 23.484], [-2.6, 8.912, 24.064], [-4.549, 4.931, 23.99], [2.802, 6.262, 24.026], [0.761, 2.207, 24.046], [0.138, 7.583, 24.023], [-1.894, 3.589, 23.984], [-3.474, 10.462, 24.898], [-5.492, 6.397, 24.906], [1.9, 7.793, 24.886], [-0.158, 3.729, 24.887], [-0.827, 9.038, 24.933], [-2.776, 5.14, 24.818]]}}], "notes_on_the_results": {"notes": ["the chemical potentials given are in the middle of the range that the two crystals allow; the search could add or remove atoms at those, as if from a reservoir, and the interface energy includes what that gained; had the two crystals been their only source, with pure elements left over, the same cells would give about −0.1 J/m², or less if those elements reacted in turn", "at hole barriers under 0.05 eV the Fermi level is inside r²SCAN's own valence band, whose holes may hold the barrier up", "in its cell the two crystals have mixed, so the interface isn't abrupt: the barrier there is that of the mixed layer found, and not of the contact's own crystal and face, and the interface energy includes the heat of that reaction, as far as this thin cell and short search let it go", "the calculated gap is 0.2 to 0.4 eV narrower than the measured one"]}, "run_times": ["structure search with the learned potential PET-MAD, 3 runs (192 to 209 atoms): 608 to 1,191 s each on 16 vCPUs (AMD EPYC, Intel Xeon).", "r²SCAN relaxation in our DFT code (209 atoms): 1,165 s on 16 vCPUs (AMD EPYC).", "r²SCAN single point in our DFT code (209 atoms): 542 s on 60 vCPUs (AMD EPYC)."]}